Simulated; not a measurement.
{"formula": "CeTe4Br6", "space_group": "C2/m", "property": "effective masses", "method": {"name": "r²SCAN+rVV10 without spin–orbit coupling or phonons, as the bare bands' conductivity masses, averaged over each edge's carriers at 300 K", "program": "The DFT code and BoltzTraP2 26.3.1", "known_error": "We have no test on crystals of molecules or on bands as narrow as its electrons', whose masses depend strongly on the functional, and whose real carriers often hop as small polarons."}, "notes": ["A carrier's mass is the harmonic mean over directions.", "The distance to the next band is the least at one k-point, among the states within 0.1 eV of the edge.", "A density-of-states mass gives the effective density of states at 300 K, and can lie under the conductivity mass where a band isn't parabolic.", "Spin–orbit coupling on its heavy atoms can change the masses markedly.", "Values are capped at 50 mₑ. A heavier mass is only rough, and the interpolation's noise can make it far too light.", "Coordinates of k are in the reciprocal axes of the conventional cell.", "The remaining notes are on the crystal's structure and ground state.", "r²SCAN leaves the 4f electron of trivalent Ce at the Fermi level, which can make an insulator a metal. A partly filled 4f shell has several states in r²SCAN, and a calculation can end in one that is up to 0.1 eV per atom above the lowest."], "caution": "Some of these results are doubtful; see the notes after them.", "structure": {"cell": {"a": 11.818, "b": 10.281, "c": 7.03, "beta": 108.33}, "sites": [["Ce", "2a", 0, 0, 0], ["Te", "4h", 0, 0.3121, 0.5], ["Te", "4i", 0.4213, 0, 0.6972], ["Br", "4i", 0.1285, 0, 0.7347], ["Br", "8j", 0.1549, 0.1927, 0.217]], "relaxed_in": "r²SCAN+rVV10", "starting_structure": "a calculated one from the Alexandria database"}, "values": {"electron_mass_mₑ": 16, "electron_masses_by_direction_mₑ": {"at 3° from c": 6.6, "at 3° from the normal to the bc plane": 49, "along b": "over 50"}, "electron_density_of_states_mass_mₑ": 13, "effective_density_of_conduction_states_at_300_K_per_cm3": 1.2e+21, "conduction_bottom_at": "near k = (0.49, 0.01, −0.45)", "distance_to_the_next_conduction_band_eV": 0.0, "hole_mass_mₑ": 1.4, "hole_masses_by_direction_mₑ": {"along b": 0.68, "at 13° from the normal to the bc plane": 2.0, "at 13° from c": 5.2}, "hole_density_of_states_mass_mₑ": 2.3, "effective_density_of_valence_states_at_300_K_per_cm3": 8.6e+19, "valence_top_at": "zone-boundary point k = (1, 0, 0)", "distance_to_the_next_valence_band_eV": 0.08}, "ground_state": {"method": "r²SCAN+rVV10", "program": "dft", "energy_above_hull_meV_per_atom": 68, "magnetic_order": "none"}, "notes_on_the_results": {"notes": ["Electrons, whose edge lies at a point near k = (0.49, 0.01, −0.45): 6.59 mₑ at 3° from c, 48.6 at 3° from the normal to the bc plane and 76 along b, with a harmonic mean of 16.2. Their density-of-states mass, with all bands and valleys, is 13.1 mₑ. At the edge's own wavevector, the next band lies 0.04 eV higher. Among the states within 0.1 eV of the edge, that vertical distance falls to zero.", "HSE06 puts the conduction bottom at zone-boundary point k = (0, 0, 0.5), so the electrons' masses may differ from these.", "The conduction band may be cerium's 4f, which r²SCAN misplaces.", "A check of the slopes at some points suggests that the interpolation makes the electrons about 10% too heavy.", "The remaining notes are on the crystal's structure and ground state.", "The crystal's relaxation began in space group P-1 with 11 atoms in the primitive cell, and ended within 0.03 Å of the higher symmetry of space group C2/m.", "In our tests on crystals of molecules, so narrow a gap in r²SCAN+rVV10 was typically 25 to 40% narrower than HSE06's, which may itself be too narrow.", "Its Ce comes out tetravalent, with no moment, which is doubtful in a compound without N, O, F or Cl: in our tests Ce was trivalent in all 30 such compounds that had a gap and a measured structure, though most of their formulas ask for that. So the real crystal, if it exists, may have moments on Ce, and then a narrower gap or none, whatever the method's usual error."]}, "run_times": {"this_property": ["r²SCAN+rVV10 single point with band energies, 6 runs (11 atoms, 60 k-points): from 8 s (bands at 1 k-point) to 38 s (bands at 320 k-points) on 16 vCPUs, summing to 2.3 min.", "BoltzTraP2, band interpolation and Boltzmann transport (11 atoms, 10 bands, 576 irreducible k-points): 8 s on 4 vCPUs (Intel Xeon).", "Together these used 38 vCPU-minutes."]}}